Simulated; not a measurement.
{"formula": "CaCuIn2", "space_group": "Cmcm", "property": "electron–phonon coupling and superconductivity", "method": {"name": "Harmonic phonons and their coupling to the electrons by linear response in r²SCAN, without spin–orbit coupling, and then the isotropic Eliashberg equations, with an assumed μ* of 0.13, the conventional value (arXiv:cond-mat/9604124), which we take at the phonons' root mean square energy", "program": "dft", "known_error": "In our tests on 39 superconductors it gave 0.3 to 5.5 times the measured transition temperature, and typically 1.3 times, on 20 its λ was typically 1.5 times the value inferred from experiment, and a few metals that hardly superconduct, or don't, got transitions of up to 12 K."}, "notes": ["The mesh of phonons stands for a supercell 13 Å wide. The electrons' smearing of 0.4 eV, with which the phonons were calculated, can hide a weak charge-density wave. For the sums over the Fermi surface, the phonons and their coupling were interpolated onto a much denser mesh.", "With an eighth of the points on the mesh for the Fermi surface, λ comes out within 1%. The full mesh's density of states is within 3% of the converged one. The phonons' own mesh wasn't refined. At q = (0, 0, 0.5), q = (0, 1, 0.5) and q = (0.5, 0.5, 0) in the reciprocal axes of the cell that is given, where a distortion would double the primitive cell, the phonons are merely interpolated, so an instability there could be missed.", "A transition temperature of zero means that none was found down to 0.1 K."], "values": {"electron_phonon_coupling_lambda": 0.26, "lambda_by_the_element_that_moves": {"Ca": 0.05, "Cu": 0.05, "In": 0.16}, "three_lowest_branches_share_of_lambda_percent": 27, "most_strongly_coupled_share_of_the_zone_that_gives_half_of_lambda_percent": 45, "superconducting_temperature_K": 0.0, "superconducting_temperature_at_other_mu_star_K": {"0.10": 0, "0.16": 0}, "superconducting_temperature_anisotropic_K": 0.0, "sommerfeld_coefficient_with_phonon_enhancement_mJ_per_K2_per_mol_of_formula_units": 3.4, "states_of_both_spins_at_fermi_level_per_eV_per_atom": 0.29, "plasma_energy_eV": 4.5, "root_mean_square_fermi_speed_1e6_m_per_s": 0.78, "coupling_weighted_logarithmic_mean_phonon_energy_meV": 11, "coupling_weighted_root_mean_square_phonon_energy_meV": 14, "lambda_times_mean_square_phonon_energy_meV2": 49, "phonon_energy_below_which_half_of_lambda_lies_meV": 11, "highest_phonon_energy_meV": 24}, "structure": {"cell": {"a": 4.432, "b": 10.74, "c": 7.431}, "sites": [["Ca", "4c", 0, 0.067, 0.25], ["Cu", "4c", 0, 0.7846, 0.25], ["In", "8f", 0, 0.3557, 0.0516]], "relaxed_in": "r²SCAN", "starting_structure": "a measured one from the Crystallography Open Database"}, "ground_state": {"method": "r²SCAN", "program": "dft", "energy_above_hull_meV_per_atom": 39, "magnetic_order": "none"}, "run_times": {"this_property": ["r²SCAN single point, 2 runs (8 atoms): 12 s (75 k-points) and 38 s (540 k-points) on 4 vCPUs (Intel Xeon).", "r²SCAN relaxation (8 atoms, 240 k-points, 5 steps): 14 s on 4 vCPUs (AMD EPYC 9R45).", "r²SCAN DFPT electron–phonon coupling with its ground state, Boltzmann resistivity and Eliashberg equations (8 atoms, 324 k-points, 12-point q-mesh, 6,144-point fine k- and q-mesh): 73 min on 60 vCPUs (Intel Xeon).", "Together these used 73 vCPU-hours."]}}